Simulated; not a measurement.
{"material": "amorphous La₂O₃", "defect": "Zr in place of La", "method": "These results are calculated by density functional theory, in the hybrid HSE06 unless a key names another functional. The film is modelled by 6 periodic cells, with no surface, which were chosen from 9 for a low energy and a wide gap. First the learned potential PET-MAD-S 1.6 quenched them from the melt at about 400 K/ps, with springs to keep hot anions from pairing. r²SCAN then aged each by keeping whichever of over 100 local disturbances lowered it, and r²SCAN+rVV10 relaxed it to zero stress. Plain r²SCAN then relaxed its atoms once more. Each site is a random La atom of a cell. The film only relaxes about the defect, and isn't melted or annealed with it, so an impurity that was there during growth may be bonded otherwise. Our plane-wave PAW DFT code relaxed each charge at fixed volume and spin, first in r²SCAN (500 eV) from distorted starts and from the neighbouring charges' structures, and then in HSE06 (450 eV) from the best of those, at Γ. Spin–orbit coupling and zero-point motion are left out. Charged cells have Kumagai and Oba's correction, and vertical levels that of Gake et al., both in our own code, with the film's dielectric constants from perturbation theory in r²SCAN, at Γ in one to three of its cells.", "known_error": "In our tests, mostly on vacancies, H and main-group guests in oxides and nitrides, a site's thermodynamic level in HSE06 moved by 0.05 eV in VASP at the same structures (root mean square), by 0.2 in a cell four times as large, and by 0.2 with 60% more starts, which moved a mean of six sites by 0.1. Most hardly moved, and a few by 1 eV or more. Those starts moved HSE06's vertical levels by 0.4 eV, and formation energies in both HSE06 and r²SCAN by 0.2, apart from two sites in Si₃N₄. Where we compared them, HSE06's gaps of such cells lay from about 1.5 eV under measured ones (SiO₂ and AlN) to about 1 over (Nb₂O₅), so whether a level near an edge is in a real film's gap isn't settled.", "check_against_measurements": "In HSE06, eleven vertical levels in amorphous oxides were 0.9 eV from measured absorption, photoemission and detrapping energies (root mean square), which misses our bar of 0.6, though an absorption also has the attraction that these leave out. The error in a change was 1.2 eV, against 2.1 for predicting none. HSE06's thermodynamic levels in two silicate glasses failed against redox potentials in melts: under 80% of pairs were in order, and changes were worse than predicting none. A melt compensates each charge and these cells don't, and the errors follow the defect's charge, by about 1 eV for each unit.", "definitions": "A level is the Fermi level at which two relaxed charges are equal in energy, whatever barrier lies between them. A vertical level keeps the atoms of its first charge, and has no attraction between electron and hole. Each method's edges are its own highest filled and lowest empty levels of the same cell with nothing added. They can be tail states, and they and the film's own traps can lie on the miscoordinated atoms that a fast quench leaves. U is the level at which a charge gains an electron less that at which it loses one. It is given only at sites where every carrier is on or beside the defect, and the spin on the Zr changes in both steps with no bond between anions made or broken, so its mean needn't be the difference of the mean levels. A carrier counts as spread if under about half of it lies in a sphere of 15 atoms' volume. So small a cell can't hold a shallow, hydrogen-like state. A state with no unpaired electron is spin-restricted. Each method has its own state of each charge, which is the lowest that it found, except that one with a spread carrier has to be 0.7 eV lower to count, and one with a carrier trapped elsewhere 0.5 eV. Charges that weren't tried can be lower, as the film itself can trap further carriers. A bond is any contact within 0.45 Å of the covalent radii's sum that no third atom bridges at over 80°. Formation energies have the Fermi level at the method's own valence edge, and exchange atoms with ω-Zr and double hcp La. They leave out what the glass itself gained, where undoing the defect shows a gain. If the Zr held all the change, its formal valence would be the charge plus 3. An atom's spin or share is that in its Voronoi cell.", "charges_tried": ["+1", "0", "−1"], "site": "5 of 6", "place_angstrom": [11.09, 0.85, 3.43], "bonds_of_the_La_that_was_there_in_r2scan": "O at 2.36, O at 2.38, O at 2.38, O at 2.42, O at 2.45, O at 2.47 Å", "the_host_cells_atoms_by_number_of_bonds_in_r2scan": {"La": {"5": 8, "6": 17, "7": 15, "8": 2}, "O": {"3": 3, "4": 47, "5": 12, "6": 1}}, "structure_before_relaxing_made_from_the_r2scan_host": {"lattice_angstrom": [[12.421, 0.421, 0.186], [0.425, 12.312, 0.241], [0.185, 0.238, 12.143]], "positions_angstrom": {"La1": [4.16, 7.69, 5.84], "La2": [9.65, 11.9, 9.86], "La3": [10.95, 7.91, 4.19], "La4": [7.41, 8.99, 4.88], "La5": [1.46, 9.87, 4.12], "La6": [0.98, 8.54, 7.6], "La7": [1.62, 6.64, 2.17], "La8": [3.49, 9.17, 10.96], "La9": [10.35, 8.55, 9.67], "La10": [2.48, 11.75, 0.96], "La11": [3.89, 10.97, 7.68], "La12": [0.43, 1.17, 6.45], "La13": [2.88, 1.97, 9.9], "La14": [5.96, 11.67, 10.76], "La15": [8.38, 11.49, 2.75], "La16": [4.83, 6.02, 12.04], "La17": [8.47, 5.75, 6.68], "La18": [6.52, 2.39, 9.13], "La19": [6.88, 8.6, 8.55], "La20": [10.77, 6.17, 0.32], "La21": [4.8, 8.68, 2.32], "La22": [4.47, 5.54, 8.35], "La23": [11.04, 4.44, 4.1], "La24": [4.81, 12.5, 3.65], "La25": [1.34, 4.95, 6.2], "La26": [11.62, 10.38, 1.04], "La27": [1.58, 5.58, 10.2], "La28": [1.01, 11.6, 9.94], "La29": [7.2, 2.44, 3.92], "La30": [7.65, 8.65, 12.23], "La31": [7.83, 6.08, 2.73], "La32": [10.48, 10.85, 6.29], "La33": [9.29, 2.31, 6.63], "La34": [1.57, 3.12, 1.08], "La35": [8.09, 5.39, 10.48], "La36": [11.13, 4.41, 8.86], "La37": [4.08, 2.4, 6.28], "La38": [5.24, 2.47, 0.69], "La39": [7.07, 12.0, 6.69], "La40": [11.02, 2.14, 12.18], "La41": [4.62, 4.96, 3.65], "O42": [3.0, 7.71, 3.79], "O43": [6.21, 4.19, 10.94], "O44": [0.93, 1.55, 11.61], "O45": [8.65, 6.51, 12.48], "O46": [6.22, 6.57, 7.38], "O47": [10.91, 5.13, 6.61], "O48": [0.17, 11.58, 5.33], "O49": [8.94, 6.93, 8.77], "O50": [10.26, 6.12, 2.58], "O51": [5.58, 9.43, 6.55], "O52": [8.47, 3.92, 8.38], "O53": [4.4, 3.28, 8.46], "O54": [2.92, 3.92, 11.28], "O55": [3.86, 4.99, 5.91], "O56": [12.84, 6.0, 4.26], "O57": [6.54, 7.21, 10.6], "O58": [2.16, 9.82, 9.03], "O59": [6.74, 2.1, 6.32], "O60": [6.37, 0.97, 2.03], "O61": [1.81, 2.81, 5.64], "O62": [5.86, 7.16, 4.21], "O63": [1.36, 10.24, 11.85], "O64": [5.23, 9.75, 0.22], "O65": [5.13, 9.86, 9.39], "O66": [8.86, 0.67, 4.42], "O67": [4.46, 12.48, 5.9], "O68": [12.52, 8.84, 2.68], "O69": [11.47, 10.37, 8.65], "O70": [3.43, 11.86, 10.85], "O71": [0.65, 5.27, 0.39], "O72": [5.96, 6.87, 1.39], "O73": [3.56, 6.82, 10.21], "O74": [2.58, 9.47, 6.21], "O75": [9.76, 10.01, 4.17], "O76": [1.96, 0.55, 8.1], "O77": [4.83, 2.62, 4.08], "O78": [1.05, 4.01, 8.54], "O79": [11.15, 2.11, 8.19], "O80": [6.52, 4.14, 2.39], "O81": [6.75, 11.35, 4.43], "O82": [8.04, 13.15, 10.68], "O83": [10.39, 4.28, 11.19], "O84": [0.61, 11.32, 2.32], "O85": [4.95, 1.61, 10.93], "O86": [12.11, 9.07, 5.85], "O87": [11.63, 2.87, 2.13], "O88": [8.2, 9.97, 10.22], "O89": [8.64, 4.17, 4.69], "O90": [7.45, 9.22, 2.36], "O91": [10.29, 12.47, 1.75], "O92": [10.29, 8.6, -0.15], "O93": [3.28, 4.7, 1.86], "O94": [2.38, 6.64, 7.57], "O95": [11.16, 2.42, 5.19], "O96": [3.21, 1.4, 1.52], "O97": [11.44, 12.35, 11.29], "O98": [5.79, 12.6, 8.54], "O99": [9.22, 12.53, 7.67], "O100": [3.27, 7.61, 0.82], "O101": [3.46, 10.71, 2.91], "O102": [8.82, 7.14, 4.86], "O103": [11.84, 6.82, 9.96], "O104": [8.43, 9.8, 6.94], "Zr105": [11.09, 0.85, 3.43]}}, "gap_in_hse06_ev": 4.7, "gap_in_r2scan_ev": 3.69, "levels": [{"charges": "+1/0", "above_valence_edge_in_hse06_ev": 3.99, "below_conduction_edge_in_hse06_ev": 0.71, "above_valence_edge_in_r2scan_ev": 3.25, "notes_on_hse06": ["Here a carrier lies mainly on the film's atoms beyond the defect's first neighbours at charge 0, in a trap that the film has anyway or that the defect made."]}, {"charges": "0/−1", "above_valence_edge_in_hse06_ev": 4.27, "below_conduction_edge_in_hse06_ev": 0.42, "above_valence_edge_in_r2scan_ev": 3.45, "notes_on_hse06": ["Here a carrier lies mainly on the film's atoms beyond the defect's first neighbours at charge 0 and −1, in a trap that the film has anyway or that the defect made."]}], "states_in_hse06": [{"charge": "+1", "unpaired_electrons": 0, "lowest_of_the_charges_tried_at_fermi_levels": "below 3.99 eV", "formation_energy_in_r2scan_ev": -3.0, "correction_included_in_hse06_ev": 0.01, "bonds_of_the_added_Zr": "O at 2.09, O at 2.12, O at 2.12, O at 2.14, O at 2.15, O at 2.17 Å", "unpaired_electrons_tried_in_either_method": [0], "starts": {"HSE06": 1, "r²SCAN": 8}, "largest_force_ev_per_angstrom": 0.014, "relaxed_positions_of_atoms_that_moved_over_0.15_angstrom": {"O48": [-0.02, 11.63, 5.09], "O66": [9.18, 0.63, 4.29], "O80": [6.6, 4.15, 2.52], "O81": [6.88, 11.49, 4.52], "O82": [7.97, 13.05, 10.56], "O84": [0.53, 11.53, 2.42], "O87": [11.57, 2.58, 2.34], "O89": [8.72, 4.05, 4.83], "O91": [10.43, 12.52, 1.96], "O94": [2.36, 6.72, 7.43], "O95": [11.22, 2.28, 5.03], "O98": [5.65, 12.7, 8.53]}}, {"charge": "0", "unpaired_electrons": 1, "carriers": "some trapped elsewhere in the film", "lowest_of_the_charges_tried_at_fermi_levels": "above 3.99 eV and below 4.27 eV", "formation_energy_in_r2scan_ev": 0.25, "bonds_of_the_added_Zr": "O at 2.08, O at 2.11, O at 2.12, O at 2.13, O at 2.14, O at 2.17 Å", "atoms_with_most_spin": [{"atom": "La15", "spin": 0.19, "from_the_added_atom_angstrom": 3.6, "bonds": "O at 2.40, O at 2.42, O at 2.46, O at 2.48, O at 2.49, O at 2.59 Å"}, {"atom": "La30", "spin": 0.12, "from_the_added_atom_angstrom": 7.2, "bonds": "O at 2.39, O at 2.43, O at 2.49, O at 2.50, O at 2.51, O at 2.54, O at 3.16 Å"}], "other_minima": [{"uncorrected_energy_over_this_in_hse06_ev": 0.3, "unpaired_electrons": 1}], "unpaired_electrons_tried_in_either_method": [1], "starts": {"HSE06": 2, "r²SCAN": 11}, "largest_force_ev_per_angstrom": 0.021, "relaxed_positions_of_atoms_that_moved_over_0.15_angstrom": {"La1": [4.04, 7.75, 5.73], "La2": [9.7, 11.73, 9.81], "La9": [10.4, 8.41, 9.71], "La12": [0.62, 1.02, 6.24], "La18": [6.52, 2.53, 9.05], "La22": [4.37, 5.62, 8.19], "La29": [7.25, 2.36, 4.06], "La33": [9.5, 2.26, 6.65], "La36": [11.25, 4.27, 8.95], "La37": [3.96, 2.31, 6.36], "La39": [7.21, 12.03, 7.04], "O42": [2.91, 7.85, 3.72], "O43": [6.37, 4.18, 11.1], "O47": [11.04, 5.04, 6.68], "O48": [-0.05, 11.57, 5.04], "O51": [5.45, 9.41, 6.46], "O52": [8.59, 3.88, 8.45], "O59": [6.97, 2.03, 6.47], "O61": [1.75, 2.89, 5.75], "O64": [5.2, 9.68, 0.09], "O66": [9.19, 0.69, 4.27], "O67": [3.55, 12.58, 5.69], "O74": [2.46, 9.54, 6.15], "O75": [9.63, 9.9, 4.13], "O77": [4.89, 2.54, 4.27], "O78": [1.18, 4.04, 8.71], "O79": [11.36, 2.09, 8.08], "O80": [6.58, 4.14, 2.61], "O81": [6.82, 11.67, 4.7], "O82": [7.72, 12.75, 9.62], "O84": [0.54, 11.55, 2.39], "O85": [5.12, 1.65, 10.88], "O87": [11.59, 2.6, 2.33], "O88": [8.39, 9.71, 10.14], "O89": [8.78, 4.02, 4.87], "O90": [7.19, 9.36, 2.46], "O91": [10.43, 12.53, 1.97], "O92": [10.57, 8.54, -0.14], "O94": [2.31, 6.74, 7.45], "O95": [11.3, 2.26, 5.02], "O98": [5.3, 12.84, 8.21], "O99": [9.53, 12.42, 7.55], "O103": [11.81, 6.61, 10.07]}}, {"charge": "−1", "unpaired_electrons": 0, "carriers": "some trapped elsewhere in the film", "lowest_of_the_charges_tried_at_fermi_levels": "above 4.27 eV", "formation_energy_in_r2scan_ev": 3.7, "correction_included_in_hse06_ev": 0.14, "bonds_of_the_added_Zr": "O at 2.09, O at 2.11, O at 2.12, O at 2.12, O at 2.14, O at 2.17 Å", "trapped_pairs": [{"what": "a pair of electrons", "mainly_on": [{"atom": "La38", "share": 0.1, "from_the_added_atom_angstrom": 6.4, "bonds": "O at 2.28, O at 2.28, O at 2.45, O at 2.49, O at 2.85 Å"}]}], "other_minima": [{"uncorrected_energy_over_this_in_hse06_ev": 0.0, "unpaired_electrons": 2}, {"uncorrected_energy_over_this_in_hse06_ev": 0.63, "unpaired_electrons": 0, "carriers": "on or beside the defect"}], "unpaired_electrons_tried_in_either_method": [0, 2], "starts": {"HSE06": 5, "r²SCAN": 15}, "largest_force_ev_per_angstrom": 0.038, "relaxed_positions_of_atoms_that_moved_over_0.15_angstrom": {"La1": [4.03, 7.71, 5.73], "La11": [3.79, 10.99, 7.55], "La12": [0.61, 1.01, 6.21], "La18": [6.54, 2.5, 9.02], "La22": [4.39, 5.59, 8.2], "La25": [1.2, 5.0, 6.22], "La29": [7.25, 2.38, 4.07], "La33": [9.5, 2.27, 6.63], "La34": [1.72, 3.12, 1.06], "La36": [11.25, 4.26, 8.94], "La37": [3.91, 2.28, 6.35], "La38": [5.53, 2.33, 0.61], "La39": [7.21, 12.02, 7.0], "O42": [2.91, 7.86, 3.71], "O47": [11.03, 5.04, 6.67], "O48": [-0.08, 11.54, 5.04], "O51": [5.44, 9.36, 6.48], "O59": [7.0, 2.03, 6.46], "O60": [6.4, 1.0, 2.25], "O61": [1.71, 2.9, 5.74], "O64": [5.21, 9.66, 0.09], "O66": [9.15, 0.72, 4.23], "O67": [3.44, 12.56, 5.64], "O74": [2.44, 9.51, 6.15], "O75": [9.62, 9.9, 4.16], "O77": [4.87, 2.54, 4.3], "O78": [1.16, 4.07, 8.67], "O79": [11.35, 2.1, 8.08], "O80": [6.56, 4.12, 2.58], "O81": [6.77, 11.55, 4.68], "O82": [7.61, 12.63, 9.39], "O84": [0.58, 11.57, 2.41], "O85": [5.1, 1.63, 10.77], "O87": [11.5, 2.57, 2.3], "O88": [8.35, 9.79, 10.19], "O89": [8.78, 4.06, 4.84], "O90": [7.24, 9.33, 2.42], "O91": [10.46, 12.41, 1.98], "O92": [10.45, 8.57, -0.08], "O95": [11.3, 2.25, 5.0], "O96": [3.39, 1.4, 1.48], "O98": [5.24, 12.82, 8.05], "O99": [9.56, 12.43, 7.53]}}]}